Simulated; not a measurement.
{"formula": "MnRhPdPt", "space_group": "Pmmm", "property": "orbital make-up of the electronic states", "method": {"name": "r²SCAN, with Löwdin's projections of the states", "program": "our DFT code", "known_error": "In our tests on 61 crystals, our DFT code and VASP agreed within 0.05 eV on a centre and 1 point on a share nine times in ten, but another choice of orbitals often changes a share by 10 to 60% of itself, and typically moves a centre by 0.1 eV, or by 0.3 for an early metal's d and 0.7 for a metal's p."}, "notes": ["Our DFT code projects the states on free atoms' orbitals, made orthogonal by Löwdin's method, and our own script averages over energy, so counts and shares are approximate.", "A shell's centre is the mean energy of the middle 80% of its filled states, over all its element's atoms, and its marks are the means around their 10% and 90% points. Its count includes its share of the bonds, so a formally empty shell has one too.", "Energies are from the Fermi level, and states are counted down to −12 eV. A shell may have gaps between its marks, so its centre is a mean and needn't be a level. Weight in a distant band can pull a mark far out, and the centre too.", "Densities of states are of both spins, and are converged to about 5%, except beside narrow peaks and in dips. Those at the Fermi level are averaged over about 0.1 eV, so beside a steep edge they take in its tail.", "The rest of the states lies in shells that aren't named, such as most elements' outer s, or in no orbital, as between the atoms. Most metals' empty p shells aren't projected on, so their neighbours' counts and shares take in part of that weight.", "These states are calculated without spin–orbit coupling, which would split Pt 5d.", "The remaining notes are on the crystal's structure and ground state.", "r²SCAN can give a metal moments that are too large, or that the real one lacks, and can choose the wrong order."], "structure": {"cell": {"a": 3.865, "b": 3.834, "c": 3.909}, "sites": [["Mn", "1a", 0, 0, 0], ["Rh", "1f", 0.5, 0.5, 0], ["Pd", "1d", 0.5, 0, 0.5], ["Pt", "1g", 0, 0.5, 0.5]], "relaxed_in": "r²SCAN", "starting_structure": "a calculated one from the Open Quantum Materials Database"}, "values": {"filled_shells": {"Mn 3d": {"electrons_per_atom": 5.5, "centre_eV": -2.88, "lower_mark_eV": -5.0, "upper_mark_eV": -0.9}, "Rh 4d": {"electrons_per_atom": 8.4, "centre_eV": -2.36, "lower_mark_eV": -5.1, "upper_mark_eV": -0.5}, "Pd 4d": {"electrons_per_atom": 9.2, "centre_eV": -3.34, "lower_mark_eV": -5.4, "upper_mark_eV": -1.1}, "Pt 5d": {"electrons_per_atom": 9.0, "centre_eV": -3.45, "lower_mark_eV": -5.4, "upper_mark_eV": -1.0}}, "states_at_the_fermi_level_per_eV_per_atom": 0.84, "mean_states_per_eV_per_atom_in_ranges_from_the_fermi_level": {"−1.5 to 0 eV": 1.26, "−0.3 to 0 eV": 0.86, "0 to 0.3 eV": 0.91, "0 to 1.5 eV": 0.49}, "shares_at_the_fermi_level_percent": {"Rh 4d": 38, "Pt 5d": 23, "Pd 4d": 21, "Mn 3d": 6, "the rest": 12}, "states_at_the_fermi_level_per_eV_per_atom_of_its_element": {"Mn 3d": 0.22, "Rh 4d": 1.27, "Pd 4d": 0.7, "Pt 5d": 0.76}}, "ground_state": {"method": "r²SCAN", "program": "our DFT code", "energy_above_hull_meV_per_atom": 56, "magnetic_order": "antiferromagnetic"}, "notes_on_the_results": {"notes": ["Within 1.5 eV of the Fermi level the density of states, per eV and atom and averaged over about 0.1 eV, is highest (1.66) at −0.80 eV. Within 1.5 eV of the Fermi level it is lowest (0.16) at +1.35 eV."]}, "run_times": {"this_property": ["Our DFT code, r²SCAN single point with density of states (8 atoms, 441 k-points, 2,448-point k-mesh for the density of states, spin-polarised): 27 s on 16 vCPUs (AMD EPYC)."]}}